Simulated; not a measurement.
{"formula": "ErFe4Al8", "space_group": "I4/mmm", "property": "plasma frequency and Fermi velocity", "method": {"name": "r²SCAN", "program": "Our DFT code and BoltzTraP2 26.3.1", "known_error": "In our tests on 28 metals, its plasma frequencies missed the measured ones by 13% in the median and were mostly too high, most of all in the magnets Fe and FeSn, at 1.7 and 2.6 times the measured."}, "notes": ["BoltzTraP2 interpolated the bands from 285 irreducible k-points. The sums over the Fermi surface are at 300 K, without spin–orbit coupling. The plasma frequency is Drude's, unscreened. All electrons are taken to have one mean free path λ, which isn't calculated. Correlations that make electrons heavier are left out.", "These are the figures of the magnetic order that is given, and can change much with that order.", "The remaining notes are on the crystal's structure and ground state.", "Er is calculated as trivalent, with its 4f electrons held in the core, so their moment and levels are left out. Its PAW file is pslibrary's, regenerated with an added f projector that was set by agreement with VASP.", "r²SCAN can give a metal moments that are too large, or that the real one lacks, and can choose the wrong order."], "values": {"plasma_frequency_eV": 3.97, "rms_fermi_velocity_1e5_m_per_s": 4.38, "resistivity_times_mean_free_path_1e-16_ohm_m2": 15.4, "lowest_plasma_frequency_eV": 3.02, "highest_plasma_frequency_eV": 4.37, "resistivity_times_mean_free_path_along_best_axis_1e-16_ohm_m2": 12.8, "resistivity_times_mean_free_path_along_worst_axis_1e-16_ohm_m2": 26.4, "spin_polarisation_of_current_percent": 16}, "structure": {"cell": {"a": 8.686, "c": 4.99}, "sites": [["Er", "2a", 0, 0, 0], ["Fe", "8f", 0.25, 0.25, 0.25], ["Al", "8i", 0.3409, 0, 0], ["Al", "8j", 0.2785, 0.5, 0]], "relaxed_in": "r²SCAN", "starting_structure": "a calculated one from the Materials Project"}, "ground_state": {"method": "r²SCAN", "program": "our DFT code", "energy_above_hull_meV_per_atom": 0, "magnetic_order_without_4f_moments": "ferromagnetic"}, "notes_on_the_results": {"notes": ["The plasma frequency is 4.37 eV in the ab plane and 3.02 along c, with a root mean square of 3.97.", "The resistivity times λ is 12.8 × 10⁻¹⁶ Ω m² in the ab plane and 26.4 along c, with a harmonic mean of 15.4.", "The mean plasma frequency is 3.03 eV for the majority spin and 2.57 eV for the minority spin, which add in squares. In these sums the two spins have 0.13 and 0.32 states per eV and atom, with root-mean-square velocities of 6.19 and 3.37 × 10⁵ m/s. With one relaxation time, the current's spin polarisation is 16%, in favour of the majority spin."]}, "run_times": {"this_property": ["Our DFT code, r²SCAN single point with band energies, 5 runs (13 atoms, 500 k-points, spin-polarised): from 21 s (bands at 51 k-points) to 35 s (bands at 320 k-points) on 16 vCPUs (AMD EPYC), summing to 2.2 min.", "BoltzTraP2, band interpolation and Boltzmann transport, 3 runs (13 atoms): from 7 s (12 bands, 51 irreducible k-points) to 11 s (13 bands, 285 irreducible k-points) on 4 vCPUs (Intel Xeon), summing to 26 s.", "Together these used 37 vCPU-minutes."]}}